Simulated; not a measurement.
{"formula": "Ca2PbCoCl8", "space_group": "P2/m", "property": "effective masses", "method": {"name": "r²SCAN+U+rVV10 without spin–orbit coupling or phonons, as the bare bands' conductivity masses, averaged over each edge's carriers at 300 K", "program": "The DFT code and BoltzTraP2 26.3.1"}, "notes": ["A carrier's mass is the harmonic mean over directions.", "The distance to the next band is the least at one k-point, among the states within 0.1 eV of the edge.", "Spin–orbit coupling on its heavy atoms can change the masses markedly.", "The moments are held in their order, which a real crystal may have lost at 300 K. Another order, even of nearly the same energy, can halve or double a heavy mass.", "Values are capped at 50 mₑ. A heavier mass is only rough, and the interpolation's noise can make it far too light.", "These masses can depend strongly on the U, and with the same U two codes differed by a quarter in one of our tests. Real carriers in such a crystal may hop as small polarons, which are left out.", "The remaining notes are on the crystal's structure and ground state.", "In our tests on five chlorides and bromides, the gap in r²SCAN with a U was up to 1.5 eV too narrow.", "r²SCAN+U+rVV10 can choose the wrong magnetic order, or give one to a crystal that really has none."], "caution": "Some of these results are doubtful; see the notes after them.", "structure": {"cell": {"a": 6.048, "b": 8.198, "c": 6.366, "beta": 90.4}, "sites": [["Ca", "2i", 0, 0.2635, 0], ["Pb", "1g", 0.5, 0, 0.5], ["Co", "1h", 0.5, 0.5, 0.5], ["Cl", "2m", 0.2334, 0, 0.8634], ["Cl", "2n", 0.2565, 0.5, 0.8222], ["Cl", "4o", 0.269, 0.2841, 0.3463]], "relaxed_in": "r²SCAN+U+rVV10 (U = 2.3 eV on Co)", "starting_structure": "a calculated one from the Alexandria database"}, "values": {"electron_mass_mₑ": "over 50", "electron_masses_by_direction_mₑ": {"along b": "over 50", "at 3° from the normal to the bc plane": "over 50", "at 3° from c": "over 50"}, "electron_density_of_states_mass_mₑ": 20, "effective_density_of_conduction_states_at_300_K_per_cm3": 2.3e+21, "distance_to_the_next_conduction_band_of_its_spin_eV": 0.53, "hole_mass_mₑ": 1.4, "hole_masses_by_direction_mₑ": {"at 4° from [10−1]": 0.77, "along b": 1.3, "at 7° from [101]": 7.7}, "hole_density_of_states_mass_mₑ": 1.8, "effective_density_of_valence_states_at_300_K_per_cm3": 6.3e+19, "distance_to_the_next_valence_band_of_its_spin_eV": 0.16}, "ground_state": {"method": "r²SCAN+U+rVV10", "program": "dft", "energy_above_hull_meV_per_atom": 57, "magnetic_order": "antiferromagnetic"}, "notes_on_the_results": {"notes": ["Electrons: 320 mₑ along b, 550 at 3° from the normal to the bc plane and 1100 at 3° from c, with a harmonic mean of 510. Their density-of-states mass, with all bands and valleys, is 20.1 mₑ. At the edge's own wavevector, the next band of its spin lies 0.54 eV higher. Among the states within 0.1 eV of the edge, that vertical distance falls to about 0.53 eV.", "The magnetic cell is twice as large as the crystal's primitive cell. That folds the bands, so the next band can be the same one, brought from another wavevector."], "on_the_method": {"known_error": "We have no test on magnets or on bands as narrow as its electrons', whose masses depend strongly on the functional and the U, and whose real carriers often hop as small polarons."}}, "run_times": {"this_property": ["r²SCAN+U+rVV10 single point with band energies, 5 runs (24 atoms, 63 k-points, spin-polarised): from 32 s (bands at 33 k-points) to 64 s (bands at 320 k-points) on 16 vCPUs, summing to 4.2 min.", "BoltzTraP2, band interpolation and Boltzmann transport (24 atoms, 6 bands, 480 irreducible k-points): 5 s on 4 vCPUs (AMD EPYC).", "Together these used 67 vCPU-minutes."]}}